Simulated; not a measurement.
{"formula": "Rb2TeI6", "space_group": "P4/mnc", "property": "dielectric response", "method": {"name": "r²SCAN perturbation theory for the field, and r²SCAN+rVV10 finite displacements for the vibrations, at 0 K", "program": "dft", "known_error": "In our tests against measurements, in r²SCAN, electronic permittivities of main-group and closed-shell compounds were typically 4% too high (65 crystals), and static ones under 20 were 4% off (85, mostly measured at room temperature)."}, "notes": ["The indices and the reflectance, at normal incidence, hold well below the gap and above the vibrations, and the polarisability is by Clausius and Mossotti's relation. A single permittivity is a mean over directions, and the single index and the reflectance follow from the mean electronic permittivity. The principal indices are listed lowest first, and the birefringence is their spread.", "Tensors have x along a and y in the plane of a and b, and a Born tensor is that of the atom at its site's listed position, with a row for each direction of the field. An element's sites are numbered in the structure's order.", "The listed frequencies are harmonic, at Γ and transverse, with each degenerate set given once, and a negative one is imaginary. Stability away from Γ wasn't calculated.", "The values leave out spin–orbit coupling.", "The remaining notes are on the crystal's structure and ground state.", "The gap of a halide in r²SCAN+rVV10 is typically 25 to 35% too narrow, by our tests.", "With spin–orbit coupling a gap in r²SCAN+rVV10 is usually too narrow, so it needn't be nearer the real one than the gap without."], "caution": "Some of these results are doubtful; see the notes after them.", "values": {"static_permittivity": 10.2, "electronic_permittivity": 5.3, "ionic_permittivity": 4.87, "refractive_index": 2.3, "principal_refractive_indices": [2.233, 2.336, 2.336], "birefringence": 0.102, "reflectance_below_the_gap": 0.156, "electronic_polarisability_Å3_per_formula_unit": 53.9, "static_permittivity_tensor": [[11.3, 0, 0], [0, 11.3, 0], [0, 0, 7.96]], "electronic_permittivity_tensor": [[5.46, 0, 0], [0, 5.46, 0], [0, 0, 4.99]], "born_charges_e": [{"site": "Rb", "mean": 1.3, "tensor": [[1.26, -0.15, 0], [-0.15, 1.26, 0], [0, 0, 1.36]]}, {"site": "Te", "mean": 4.64, "tensor": [[4.79, 0.34, 0], [-0.34, 4.79, 0], [0, 0, 4.35]]}, {"site": "I1", "mean": -1.1, "tensor": [[-0.44, -0.01, 0], [0.01, -0.44, 0], [0, 0, -2.41]]}, {"site": "I2", "mean": -1.26, "tensor": [[-1.54, -1.08, 0], [-0.83, -1.69, 0], [0, 0, -0.56]]}], "infrared_active_frequencies_cm-1": [20, 30, 47, 49, 58, 58, 70, 73, 77, 151, 156, 158], "permittivity_that_each_adds": [1.17, 0.67, 0.53, 0.03, 0.46, 0.38, 0.03, 0.09, 0.11, 0.02, 0.98, 0.41], "other_optical_frequencies_cm-1": [-9, 29, 30, 30, 42, 42, 45, 49, 52, 55, 61, 65, 70, 74, 74, 75, 77, 108, 110, 110, 115, 118, 123, 155], "highest_polar_longitudinal_frequency_cm-1": 177}, "structure": {"cell": {"a": 7.939, "c": 12.162}, "sites": [["Rb", "4d", 0, 0.5, 0.25], ["Te", "2a", 0, 0, 0], ["I", "4e", 0, 0, 0.2432], ["I", "8h", 0.2051, 0.3095, 0]], "relaxed_in": "r²SCAN+rVV10", "starting_structure": "a calculated one from the Materials Project"}, "ground_state": {"method": "r²SCAN+rVV10", "program": "dft", "energy_above_hull_meV_per_atom": 0, "magnetic_order": "none"}, "notes_on_the_results": {"notes": ["Of the 4.87 that the ions add to the mean permittivity, 1.17 comes from the vibration at 20 cm⁻¹ (kinetic energy 47% Rb and 44% I), 0.98 from that at 156 cm⁻¹ (73% Te and 27% I) and 0.67 from that at 30 cm⁻¹ (66% I and 25% Rb).", "The lowest optical vibration's kinetic energy is 62% I and 38% Rb, and the highest one's 73% Te and 27% I.", "The lowest frequency is too near zero to tell whether the crystal would distort, since for such a vibration a real one under 20 cm⁻¹ can't be told from an imaginary one.", "By site, the lowest vibration's kinetic energy is 38% Rb, 33% I1 and 29% I2.", "The structure's symmetry forbids piezoelectricity.", "The remaining notes are on the crystal's structure and ground state.", "The ground state's band edges weren't searched for again with spin–orbit coupling, so its gap with that may be too wide."]}, "run_times": {"this_property": ["r²SCAN+rVV10 finite-difference Γ-point phonons with their ground state (18 atoms, 36 k-points): 2.6 min on 16 vCPUs (AMD EPYC).", "r²SCAN DFPT permittivity and Born charges with their ground state (18 atoms, 36 k-points, further k-points of its own for the field's response): 58 s on 16 vCPUs (Intel Xeon).", "Together these used 58 vCPU-minutes."]}}